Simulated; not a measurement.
{"formula": "CaMgCu10", "space_group": "Pmmm", "property": "plasma frequency and Fermi velocity", "method": {"name": "r²SCAN", "program": "The DFT code and BoltzTraP2 26.3.1", "known_error": "In our tests on 28 metals, its plasma frequencies missed the measured ones by 13% in the median and were mostly too high, most of all in the magnets Fe and FeSn, at 1.7 and 2.6 times the measured."}, "notes": ["BoltzTraP2 interpolated the bands from 9936 irreducible k-points. The sums over the Fermi surface are at 300 K, without spin–orbit coupling. The plasma frequency is Drude's, unscreened. All electrons are taken to have one mean free path λ, which isn't calculated. Correlations that make electrons heavier are left out."], "structure": {"cell": {"a": 4.031, "b": 4.93, "c": 8.539}, "sites": [["Ca", "1a", 0, 0, 0], ["Mg", "1g", 0, 0.5, 0.5], ["Cu", "1d", 0.5, 0, 0.5], ["Cu", "1f", 0.5, 0.5, 0], ["Cu", "2q", 0, 0, 0.3429], ["Cu", "2r", 0, 0.5, 0.1796], ["Cu", "4v", 0.5, 0.2519, 0.2552]], "relaxed_in": "r²SCAN", "starting_structure": "a calculated one from the Alexandria database"}, "values": {"plasma_frequency_eV": 5.89, "rms_fermi_velocity_1e5_m_per_s": 7.86, "resistivity_times_mean_free_path_1e-16_ohm_m2": 11.6, "lowest_plasma_frequency_eV": 5.18, "highest_plasma_frequency_eV": 7.04, "resistivity_times_mean_free_path_along_best_axis_1e-16_ohm_m2": 8.63, "resistivity_times_mean_free_path_along_worst_axis_1e-16_ohm_m2": 14.3}, "ground_state": {"method": "r²SCAN", "program": "dft", "energy_above_hull_meV_per_atom": 28, "magnetic_order": "none"}, "notes_on_the_results": {"notes": ["The plasma frequency is 7.04 eV along a, 5.26 along c and 5.18 along b, with a root mean square of 5.89. On their own k-mesh, these sums have 0.30 states per eV and atom at the Fermi level.", "The resistivity times λ is 8.63 × 10⁻¹⁶ Ω m² along a, 13.9 along b and 14.3 along c, with a harmonic mean of 11.6."]}, "run_times": {"this_property": ["r²SCAN single point with band energies, 31 runs (12 atoms, 252 k-points): from 16 s (bands at 662 k-points) to 29 s (bands at 663 k-points) on 16 vCPUs, summing to 12 min.", "BoltzTraP2, band interpolation and Boltzmann transport, 4 runs (12 atoms): from 9 s (8 bands, 90 irreducible k-points) to 16 s (9 bands, 1,368 irreducible k-points) on 4 vCPUs (AMD EPYC), summing to 45 s.", "BoltzTraP2, band interpolation and Boltzmann transport, 2 runs (12 atoms, 9 bands): 57 s (3,568 irreducible k-points) and 6.3 min (9,936 irreducible k-points) on 32 vCPUs (AMD EPYC).", "Together these used 7.1 vCPU-hours."]}}